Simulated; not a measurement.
{"formula": "BiCuW2O8", "space_group": "P-1", "property": "point defect", "of": {"defect": "interstitial H"}, "method": {"name": "r²SCAN supercell at one k-point, searched from several starting structures in PBEsol, corrected for its size, and set against HSE06's band edges", "program": "VASP 6.6.1, with our DFT code for the band edges and the permittivity, and pydefect 0.10.1 for the correction"}, "notes": ["Charges from +1 to −1 were calculated, in a supercell of 60 atoms whose images lie 9.5 Å apart. There, at one mean-value k-point, away from Γ, VASP relaxed twelve defect structures with PBEsol, and then, with r²SCAN, the best at each charge that the defect held. A relaxation stops, often at its first step in the second functional, once it is predicted to gain under 4 meV more in the first or 8 meV in the second, and that gain is counted. One that runs out of steps may have up to 50 meV left. The size correction (after Kumagai and Oba) uses a static permittivity of 20 to 78 by axis.", "The remaining notes are on the crystal's structure and ground state.", "A measured crystal that otherwise matches it is reported with a distortion to a lower symmetry, which the calculated one lacks.", "r²SCAN binds monovalent Cu in oxides too weakly against divalent Cu and the metal, by about 0.1 eV for each Cu atom in our test against measurement. So it makes Cu₂O unstable against CuO and Cu, though the real one is stable.", "r²SCAN puts Cu's and Ag's filled d levels too high, so such a compound's gap is typically 0.8 to 1.5 eV too narrow, and can close.", "With spin–orbit coupling a gap in r²SCAN is usually too narrow, so it needn't be nearer the real one than the gap without."], "caution": "Some of these results are doubtful; see the notes after them.", "structure": {"cell": {"a": 5.01, "b": 6.052, "c": 6.161, "alpha": 109.45, "beta": 92.08, "gamma": 112.49}, "sites": [["Bi", "1a", 0, 0, 0], ["Cu", "1f", 0.5, 0, 0.5], ["W", "2i", 0.2443, 0.4767, 0.6667], ["O", "2i", 0.003, 0.254, 0.7759], ["O", "2i", 0.032, 0.6899, 0.6623], ["O", "2i", 0.4608, 0.2968, 0.5227], ["O", "2i", 0.4965, 0.7255, 0.9244]], "relaxed_in": "r²SCAN", "starting_structure": "a measured one from the Crystallography Open Database"}, "values": {"host_band_gap_eV": 2.35, "stable_charges": [1, 0, -1], "transition_levels": [{"charges": "+1/0", "above_valence_band_eV": 1.68, "below_conduction_band_eV": 0.67, "kind": "electron localised at the defect"}, {"charges": "0/-1", "above_valence_band_eV": 1.84, "below_conduction_band_eV": 0.51}], "formation_energy_with_fermi_level_at_valence_band_top_eV": {"+1": -0.22, "0": 1.46, "-1": 3.3}, "formation_energy_with_fermi_level_in_mid_gap_eV": 0.95, "growth_for_these_energies": {"favours_the_defect": "most", "chemical_potentials_from_elements_at_0_K_eV": {"H": -0.8}, "in_equilibrium_with": ["the phases into which the crystal would decompose, in its place", "elemental Cu", "solid CuO from the Materials Project", "solid H₂O from the Materials Project"]}, "unpaired_electrons": {"+1": 0, "0": 1, "-1": 0}, "capture_of_a_carrier": {"charge_before": 0, "captures": "hole", "zero_phonon_line_eV": 1.68, "relaxation_energy_eV": 0.67, "mean_phonon_energy_meV": 66, "huang_rhys_factor": null, "classical_barrier_to_nonradiative_capture_eV": 0.38, "emission_peak_if_radiative_eV": 1.0, "emission_width_at_300_K_eV": 0.54}}, "ground_state": {"method": "r²SCAN", "program": "our DFT code", "energy_above_hull_meV_per_atom": 28, "magnetic_order": "none"}, "notes_on_the_results": {"notes": ["Aligned by the mean electrostatic potential, HSE06's valence-band top lies 0.72 eV below r²SCAN's, and its conduction-band bottom 0.33 eV above r²SCAN's, whose gap is 1.29 eV with the supercell's settings. These values leave out spin–orbit coupling, which narrows the ground state's gap by 0.41 eV. Unless it is said below, a deep level stays put while those edges move, so its depth changes by that edge's shift.", "At the level (+1/0) the electron is localised on a single W (one with 6 O neighbours). Its energy is taken from the orbital that it fills, in the distorted cell with that orbital empty, since r²SCAN would spread it out, and moves with the conduction-band bottom from r²SCAN to HSE06.", "At a charge of +1, it has 1 O at 0.99 Å. At a charge of −1, it has 1 Cu at 1.62 Å and 1 Bi at 1.94 Å, and 2 O atoms have moved 0.6 to 0.8 Å away from it. At a charge of 0 the defect has the localised electron. 63% of its orbital is on one W, with 8% on one O nearby. The W's 6 bonds to O, of 1.77 to 2.19 Å, change by between −0.02 and +0.11 Å. Farther out, one H at 2.53 Å moves most, by 0.25 Å.", "These energies put the crystal 28 meV per atom above its competing phases of other formulas, which is within the functional's error, so it is taken as level with them, which narrows the chemical potentials' range or fixes them. From H₂ gas at 1000 K and 1 bar, whatever else that would form, H⁺ costs −0.31 eV with the Fermi level at the valence-band top.", "At a charge of 0 the defect can capture a hole from the valence-band top, which frees 1.68 eV. The atoms then move, by 5.7 amu^½ Å in mass-weighted distance, and give 0.67 eV to phonons, so the emission peaks at 1.00 eV. Of that relaxation, 0.25 eV is the correction for the cell's size, mostly for the ions' polarisation beyond it. The motion and its forces are only those within the cell. By the forces that set off that motion, the phonons' mean energy is 66 meV, and so the Huang–Rhys factor is 10. That makes the band 0.50 eV wide at half its height in the cold, and 0.54 eV at 300 K. The two states' parabolas cross 0.38 eV up, which is the classical barrier to capture without light. Any error in HSE06's gap passes into these energies. Stiff modes rule the phonons' mean energy, and far softer ones the atoms' motion, so that Huang–Rhys factor can't be trusted. In our tests in GaN, this method's emission peaks were 0.15 to 0.9 eV too low.", "By this method an electron also traps itself in the perfect crystal, by 0.27 eV, so no more than the rest of its depth binds it to the defect.", "H₂ and O₂ are taken as no richer than at 1000 K and 1 bar, and all else is at 0 K. Steam and hydrogen's other gaseous compounds are counted only as solids at 0 K, so in a crystal that hydrogen reduces easily the true formation energy is higher. With the Fermi level less than 0.22 eV above the valence-band top its energy is below zero, so it would form until it had pushed the Fermi level back.", "The charge 0 is stable by only 0.08 eV, which is within this method's error, so it may not be stable at all. Only its likeliest places were calculated, so a lower one may have been missed. Only the nearest neighbours are listed, so longer bonds may be left out.", "The remaining notes are on the crystal's structure and ground state.", "The crystal's relaxation began in space group P1 with 12 atoms in the primitive cell, and ended within 0.03 Å of the higher symmetry of space group P-1."], "on_the_method": {"known_error": "This sort of defect wasn't checked systematically, but donors' levels deeper than 0.1 eV were 0.4 eV from measured ones on average, and anion vacancies' 0.6 eV; formation energies were 0.5 eV off for Schottky and Frenkel pairs, nearly all in halides, and a like calculation of neutral oxygen vacancies was 0.8 eV off."}}, "run_times": {"this_property": ["Our DFT code, r²SCAN single point (12 atoms, 64 k-points): 11 s on 4 vCPUs (AMD EPYC).", "Our DFT code, r²SCAN single point (12 atoms, 240 k-points): 10 s on 16 vCPUs (AMD EPYC).", "Our DFT code, HSE06 single point with band energies (12 atoms, 120 k-points, bands at 5 k-points): 4.8 min on 16 vCPUs (AMD EPYC).", "Our DFT code, r²SCAN single point with band energies (12 atoms, 120 k-points, bands at 4 k-points): 25 s on 4 vCPUs (AMD EPYC).", "Our DFT code, r²SCAN DFPT Γ-point phonons, permittivity and Born charges with their ground state (12 atoms, 150 k-points, further k-points of its own for the field's response): 81 s on 16 vCPUs (AMD EPYC).", "pydefect, finite-size charge corrections, 17 runs: 2 to 4 s each on 4 vCPUs, summing to 44 s.", "Its runs, timed or not, include those on the perfect crystal, and any on an element, but not those behind its hull of competing phases."]}}